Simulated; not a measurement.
{"formula": "Sr2MgAu4In3", "space_group": "P-4m2", "property": "Bader charges", "method": {"name": "r²SCAN, with Bader's analysis of the density", "program": "our DFT code", "known_error": "In our tests on over 100 crystals, our DFT code's and VASP's mean charges of an element differed by 0.01 e in the median, and by about 0.3 e at most, in perchlorates, where our DFT code's match a calculation with all the electrons."}, "notes": ["Sites are numbered by element in the order of the structure's list, and are given only where an element's atoms differ by 0.05 e or more.", "A Bader charge is not an oxidation state: in a salt it's usually smaller, and in an alloy it also counts how the atoms share the space.", "Our own script averages the atoms' charges, and gives any maximum of the density on a bond between two like atoms of a non-metal or metalloid to those atoms.", "Electrons between the atoms, as in an electride, count as an atom's unless the density has a maximum there.", "The values leave out spin–orbit coupling."], "structure": {"cell": {"a": 4.741, "c": 11.067}, "sites": [["Sr", "2g", 0, 0.5, 0.2618], ["Mg", "1a", 0, 0, 0], ["Au", "1c", 0.5, 0.5, 0.5], ["Au", "1d", 0, 0, 0.5], ["Au", "2g", 0, 0.5, 0.8711], ["In", "1b", 0.5, 0.5, 0], ["In", "2g", 0, 0.5, 0.6271]], "relaxed_in": "r²SCAN", "starting_structure": "a calculated one from the Alexandria database"}, "values": {"mean_charges_e": {"Sr": 1.45, "Mg": 1.48, "Au": -1.33, "In": 0.31}, "charges_of_unlike_sites_e": {"Au1": -0.95, "Au2": -0.95, "Au3": -1.71, "In1": 0.2, "In2": 0.37}, "mean_basin_volumes_Å3": {"Sr": 20.8, "Mg": 8.0, "Au": 32.5, "In": 23.1}}, "ground_state": {"method": "r²SCAN", "program": "our DFT code", "energy_above_hull_meV_per_atom": 41, "magnetic_order": "none"}, "run_times": {"this_property": ["Our DFT code, r²SCAN single point with Bader charges (10 atoms, 384 k-points): 40 s on 4 vCPUs (AMD EPYC)."]}}